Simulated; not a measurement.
{"property": "core-level binding energies and their shifts (XPS)", "surface": "bare Mo(110)", "species": "What this step leaves on the surface.", "step": "Dissociative adsorption, on bare Mo(110): W(CO)₆ dissociates at its bond to CO", "equation": "W(CO)₆ → W(CO)₅* + CO*", "notation": "A star marks what is bound to the surface. CO is carbonyl.", "molecules": ["W(CO)₆, hexacarbonyltungsten"], "structure_from": "r²SCAN+rVV10 in our DFT code relaxed it, after a search with a learned potential. In that functional the step's energy is -6.40 eV, where a negative one is downhill. That doesn't show that the step occurs, and the product may have lower forms.", "series": ["Core levels after a step on several surfaces: W(CO)₆ dissociates at its bond to CO, changing the surface", "Core levels after a step on bare Mo(110): M(CO)₆ dissociates at its bond to CO, changing the central atom M", "Core levels after a step on bare Mo(110): WL₆ dissociates at its bond to L, changing the ligand L", "Core levels after a step on bare Mo(110): W(CO)₆ loses one CO after another, the first as it arrives from the gas, changing the number of ligands already lost"], "slab": "The slab was cut from the bulk crystal, with 4 atomic layers. The lowest 2 are held at the bulk's places. Here its cell has 64 Mo, W, 6 C and 6 O in all, on 1.12 nm², which makes 0.89 of the added species per nm².", "definition": "A binding energy is the energy that takes one electron out of that atom's core shell, with the other electrons relaxed and the nuclei held, as in the main line of an X-ray photoelectron spectrum (XPS). It counts from the Fermi level. For a shift from a gas, the clean face's work function is added. A shift is this line less the other, so that a positive one is a higher binding energy. Its initial-state part is the change in the depth of the shell's Kohn–Sham level without a hole, and its final-state part is the rest, which is negative where the hole is better screened. Satellites, multiplets and vibrations are left out.", "method": "Plane-wave PAW DFT in VASP 6.6.1, in r²SCAN, RPBE and PBEsol, all on that one structure, with a cutoff of 450 eV, real-space projectors, Gaussian smearing of 0.15 eV, a Γ-centred 3×3 mesh, and the Coulomb kernel cut off across the vacuum. The PAW files are Mo_sv, W_sv_GW, C and O. Each energy is the difference of two self-consistent total energies, with and without the hole (ΔSCF). The hole is spherical and has no spin, and the rest of the core is frozen. The runs have no spin. The electron goes to the Fermi level. Our own classical correction, for a charge and its mirror image with the calculated dipole, takes out the repulsion of the hole's periodic images. Charges are Bader's, from critic2, and count the hole's own. They're only a rough guide to a shift, since a hole makes its atom's basin swell, and the border between two atoms of one element moves easily. So a species' gain of Bader electrons overstates what the hole draws from the slab, most of all where its atom is bonded to the surface. A bond here is a distance within about 0.4 Å of the sum of two covalent radii.", "scale": "The calculation gives only differences, so each functional is made to match one measured line of each element, which no shift depends on: W 4f7/2 at 31.4 eV from the Fermi level in tungsten (as given by the X-Ray Data Booklet); O 1s at 539.9 eV in H2O gas (as given by Ozaki et al., 2016); C 1s at 290.84 eV in CH4 gas (as given by Wang and Chong, 2025); Mo 3d5/2 at 227.9 eV from the Fermi level in molybdenum (as given by the X-Ray Data Booklet).", "known_errors": "Our lab check was on faces of metals, clean and with atoms or small molecules. r²SCAN missed 19 measured shifts of the substrate's own top atoms by 0.07 eV on average, or 20% of their mean size (RPBE by 0.06 eV and PBEsol by 0.06 eV), and by 0.1 at most, and had the right sign in 15 of the 15 of 0.2 eV or more. It missed 34 binding energies by 0.20 eV on average, or 0.05% (RPBE by 0.26 eV and PBEsol by 0.27 eV), and by 0.7 at most. In a change of those from one species or surface to another it missed by 0.29 eV, or 23% of the changes' mean size. That met our own marks. It had no case like this one, with such a species on this sort of substrate, so these values' errors may be larger. A transition metal's own line in a compound is less sure: r²SCAN missed 6 measured shifts of Ti, Cr, Fe and Co between gases by 0.45 eV on average, or 18% (HSE06 by 0.30 eV). The scale of W is set in a metallic crystal, and carries over to other materials less well. On such scales r²SCAN's binding energies of gases were off from measurements by -0.1 to +0.1 eV for Sn, -1.2 to -0.3 eV for Ti, -1.1 to -0.3 eV for Cr, +0.3 to +0.4 eV for Fe and +0.2 to +0.9 eV for Co (at most 0.3%), and no other element was tested. A distance between such a line and another element's has that error too, and shifts between like compounds should be surer. On the molecules by which we chose the PAW files, r²SCAN's shifts differed on average from those of all-electron PySCF, whose whole core relaxes, by 0.07 eV for W (1%; 4 molecules; 0.03 eV in the final-state part alone), 0.03 eV for O (2%; 8 molecules; 0.05 eV in the final-state part alone), 0.05 eV for C (1%; 10 molecules; 0.03 eV in the final-state part alone) and 0.17 eV for Mo (3%; 4 molecules; 0.04 eV in the final-state part alone). In tests on Al, Cu or Ru, a line moved by 0.02 eV on average and 0.07 at most with the holes twice as far apart, at the same coverage (6 holes, in PBEsol); by 0.01 eV on average and 0.02 at most with a finer k-mesh (6 holes, in PBEsol); by 0.04 eV on average and 0.14 at most with a cutoff of 600 eV and exact projectors (6 holes, in r²SCAN). At the top of a tall species the holes' distance moved one by 0.11 eV. No thicker slab of a metal was tested. No shift of a surface species from a free molecule was checked against measurements, and such a one also has the error of the face's vacuum level. The lines are for this coverage, and include the field of the species in the other cells. In three PBEsol tests outside metals, a quarter of the coverage moved a line by 0.14 to 0.37 eV, or 14 to 27% of the species' change to the vacuum level. A line also depends on its structure: bonds 0.02 Å shorter moved one molecule's Hf 4f by 0.22 eV.", "not_calculated": "The lines of 3 further sorts of atom in or beside the species.", "substrate": {"about": "Its own lines are of a hole in a supercell of 64 atoms of the bulk crystal, at the slab's calculated lattice. The scales' crystals have lattices of their own, so even a pure metal's line can differ a little from the one that sets its scale.", "binding_energy_eV": {"Mo 3d5/2": {"r²SCAN": 227.9, "RPBE": 227.9, "PBEsol": 227.9}}, "clean_face's_work_function_eV": {"r²SCAN": 4.63, "RPBE": 4.45, "PBEsol": 4.74}, "work_function_with_the_species_in_r²SCAN_eV": 5.11}, "lines": [{"line": "W 4f7/2", "atom": "W1", "which_is": "W in C5O5W, bonded to 5 C, and to 2 Mo of the surface", "atoms_like_it_with_itself": 1, "bond_lengths_ang": {"C": [2.03, 2.04, 2.12, 2.15, 2.2], "surface Mo": [2.63, 2.74]}, "height_over_the_clean_face's_outermost_heavy_atom_ang": 2.1, "binding_energy_eV": {"r²SCAN": 31.19, "RPBE": 31.21, "PBEsol": 31.18}, "in_r²SCAN": {"bader_charge_without_and_with_the_hole_e": [1.31, 0.9], "species'_gain_of_bader_electrons_with_the_hole": 1.06, "correction_for_the_hole's_images_already_included_eV": 0.0}}, {"line": "O 1s", "atom": "O2", "which_is": "O in C5O5W, bonded to C, and to 3 Mo of the surface", "atoms_like_it_with_itself": 1, "bond_lengths_ang": {"C": [1.35], "surface Mo": [2.25, 2.32, 2.36]}, "height_over_the_clean_face's_outermost_heavy_atom_ang": 1.6, "binding_energy_eV": {"r²SCAN": 531.74, "RPBE": 531.76, "PBEsol": 531.96}, "in_r²SCAN": {"bader_charge_without_and_with_the_hole_e": [-1.18, -0.78], "species'_gain_of_bader_electrons_with_the_hole": 0.8, "correction_for_the_hole's_images_already_included_eV": 0.0}}, {"line": "C 1s", "atom": "C3", "which_is": "C in CO, bonded to O, and to 3 Mo of the surface", "atoms_like_it_with_itself": 1, "bond_lengths_ang": {"O": [1.27], "surface Mo": [1.97, 2.25, 2.34]}, "height_over_the_clean_face's_outermost_heavy_atom_ang": 1.4, "binding_energy_eV": {"r²SCAN": 284.48, "RPBE": 284.51, "PBEsol": 284.74}, "in_r²SCAN": {"bader_charge_without_and_with_the_hole_e": [0.04, -0.54], "species'_gain_of_bader_electrons_with_the_hole": 1.11, "correction_for_the_hole's_images_already_included_eV": 0.0}}, {"line": "O 1s", "atom": "O4", "which_is": "O in C5O5W, bonded to C, and to 2 Mo of the surface", "atoms_like_it_with_itself": 1, "bond_lengths_ang": {"C": [1.36], "surface Mo": [2.12, 2.28]}, "height_over_the_clean_face's_outermost_heavy_atom_ang": 1.8, "binding_energy_eV": {"r²SCAN": 531.25, "RPBE": 531.3, "PBEsol": 531.47}, "in_r²SCAN": {"bader_charge_without_and_with_the_hole_e": [-1.14, -0.76], "species'_gain_of_bader_electrons_with_the_hole": 0.82, "correction_for_the_hole's_images_already_included_eV": 0.0}}, {"line": "O 1s", "atom": "O5", "which_is": "O in C5O5W, bonded to C, and to Mo of the surface", "atoms_like_it_with_itself": 1, "bond_lengths_ang": {"C": [1.29], "surface Mo": [2.08]}, "height_over_the_clean_face's_outermost_heavy_atom_ang": 2.2, "binding_energy_eV": {"r²SCAN": 530.74, "RPBE": 530.79, "PBEsol": 530.93}, "in_r²SCAN": {"bader_charge_without_and_with_the_hole_e": [-1.14, -0.76], "species'_gain_of_bader_electrons_with_the_hole": 0.87, "correction_for_the_hole's_images_already_included_eV": 0.0}}, {"line": "C 1s", "atom": "C6", "which_is": "C in C5O5W, bonded to O and W, and to 3 Mo of the surface", "atoms_like_it_with_itself": 3, "bond_lengths_ang": {"O": [1.29], "W": [2.12], "surface Mo": [2.25, 2.28, 2.37]}, "height_over_the_clean_face's_outermost_heavy_atom_ang": 1.7, "binding_energy_eV": {"r²SCAN": 284.57, "RPBE": 284.61, "PBEsol": 284.83}, "in_r²SCAN": {"bader_charge_without_and_with_the_hole_e": [-0.03, -0.61], "species'_gain_of_bader_electrons_with_the_hole": 1.06, "range_of_the_like_atoms'_initial-state_shifts_from_this_one_eV": [-0.21, 0.03], "correction_for_the_hole's_images_already_included_eV": 0.0}}, {"line": "O 1s", "atom": "O7", "which_is": "O in C5O5W, bonded to C", "atoms_like_it_with_itself": 2, "bond_lengths_ang": {"C": [1.14]}, "height_over_the_clean_face's_outermost_heavy_atom_ang": 3.9, "binding_energy_eV": {"r²SCAN": 532.44, "RPBE": 532.37, "PBEsol": 532.45}, "in_r²SCAN": {"bader_charge_without_and_with_the_hole_e": [-1.13, -0.73], "species'_gain_of_bader_electrons_with_the_hole": 0.93, "correction_for_the_hole's_images_already_included_eV": -0.01}}, {"line": "C 1s", "atom": "C8", "which_is": "C in C5O5W, bonded to O and W", "atoms_like_it_with_itself": 2, "bond_lengths_ang": {"O": [1.14], "W": [2.03]}, "height_over_the_clean_face's_outermost_heavy_atom_ang": 3.8, "binding_energy_eV": {"r²SCAN": 285.75, "RPBE": 285.58, "PBEsol": 285.79}, "in_r²SCAN": {"bader_charge_without_and_with_the_hole_e": [0.88, 0.22], "species'_gain_of_bader_electrons_with_the_hole": 0.96, "correction_for_the_hole's_images_already_included_eV": 0.0}}, {"line": "Mo 3d5/2", "atom": "Mo9", "which_is": "surface Mo bonded to 10 Mo, and to 2 C and W of the species", "atoms_like_it_with_itself": 1, "bond_lengths_ang": {"Mo": "2.60 to 3.40", "species C": [2.14, 2.2], "species W": [2.63]}, "height_over_the_clean_face's_outermost_heavy_atom_ang": 0.1, "binding_energy_eV": {"r²SCAN": 227.83, "RPBE": 227.82, "PBEsol": 227.81}, "shifts": [{"from": "the substrate's own line", "eV": {"r²SCAN": -0.06, "RPBE": -0.08, "PBEsol": -0.09}, "initial-state_part_in_r²SCAN_eV": -0.06, "final-state_part_in_r²SCAN_eV": 0.0}], "in_r²SCAN": {"bader_charge_without_and_with_the_hole_e": [0.48, -0.01], "correction_for_the_hole's_images_already_included_eV": 0.0}}, {"line": "Mo 3d5/2", "atom": "Mo10", "which_is": "surface Mo bonded to 10 Mo, and to C and O of the species", "atoms_like_it_with_itself": 6, "bond_lengths_ang": {"Mo": "2.61 to 3.21", "species C": [2.18], "species O": [2.36]}, "height_over_the_clean_face's_outermost_heavy_atom_ang": 0.1, "binding_energy_eV": {"r²SCAN": 227.83, "RPBE": 227.81, "PBEsol": 227.82}, "shifts": [{"from": "the substrate's own line", "eV": {"r²SCAN": -0.06, "RPBE": -0.09, "PBEsol": -0.08}, "initial-state_part_in_r²SCAN_eV": 0.07, "final-state_part_in_r²SCAN_eV": -0.13}], "in_r²SCAN": {"bader_charge_without_and_with_the_hole_e": [0.29, -0.16], "range_of_the_like_atoms'_initial-state_shifts_from_this_one_eV": [-0.09, 0.24], "correction_for_the_hole's_images_already_included_eV": 0.0}}, {"line": "Mo 3d5/2", "atom": "Mo11", "which_is": "surface Mo bonded to 10 Mo, and to 2 C of the species", "atoms_like_it_with_itself": 1, "bond_lengths_ang": {"Mo": "2.65 to 3.34", "species C": [2.1, 2.37]}, "height_over_the_clean_face's_outermost_heavy_atom_ang": 0.0, "binding_energy_eV": {"r²SCAN": 227.59, "RPBE": 227.58, "PBEsol": 227.57}, "shifts": [{"from": "the substrate's own line", "eV": {"r²SCAN": -0.31, "RPBE": -0.32, "PBEsol": -0.32}, "initial-state_part_in_r²SCAN_eV": -0.27, "final-state_part_in_r²SCAN_eV": -0.04}], "in_r²SCAN": {"bader_charge_without_and_with_the_hole_e": [0.37, -0.1], "correction_for_the_hole's_images_already_included_eV": 0.0}}, {"line": "Mo 3d5/2", "atom": "Mo12", "which_is": "surface Mo bonded to 10 Mo, and to C and W of the species", "atoms_like_it_with_itself": 1, "bond_lengths_ang": {"Mo": "2.61 to 3.40", "species C": [2.25], "species W": [2.74]}, "height_over_the_clean_face's_outermost_heavy_atom_ang": 0.0, "binding_energy_eV": {"r²SCAN": 227.69, "RPBE": 227.68, "PBEsol": 227.68}, "shifts": [{"from": "the substrate's own line", "eV": {"r²SCAN": -0.2, "RPBE": -0.22, "PBEsol": -0.22}, "initial-state_part_in_r²SCAN_eV": -0.19, "final-state_part_in_r²SCAN_eV": -0.01}], "in_r²SCAN": {"bader_charge_without_and_with_the_hole_e": [0.19, -0.28], "correction_for_the_hole's_images_already_included_eV": 0.0}}], "agreement_of_the_functionals": {"shifts_whose_sign_they_agree_on": 2, "shifts_whose_sign_they_disagree_on": 0, "other_shifts_within_0.1_eV_of_zero_in_one_or_more": 2, "their_mean_span": "0.02 eV, or 12% of the shifts' mean size"}, "clean_face's_top_atoms'_binding_energies_in_r²SCAN_eV": ["Mo bonded to 10 Mo, 0.0 Å deep: 227.71", "Mo bonded to 14 Mo, 2.1 Å deep: 228.03"], "structure": {"about": "In Å, with z along the outward normal. The atoms with lines are numbered, and the rest of the species and the slab's nearest atoms follow.", "cell_ang": [[10.891, 0.0, 0.0], [-3.63, 10.268, 0.0], [0.0, 0.0, 22.0]], "atoms": ["W1 0.00 0.00 0.00", "O2 1.55 -2.97 -0.47", "C3 4.35 2.57 -0.73", "O4 -3.37 -0.14 -0.33", "O5 0.12 3.25 0.09", "C6 0.03 2.08 -0.43", "O7 2.64 0.00 1.79", "C8 -1.00 0.48 1.70", "Mo9 -0.84 -1.47 -2.02", "Mo10 2.04 -1.27 -2.02", "Mo11 -1.52 1.34 -2.07", "Mo12 1.24 1.22 -2.12", "C 0.62 -1.99 -0.53", "O 4.37 3.73 -0.21", "C 1.71 0.01 1.12", "C -2.07 -0.18 -0.72", "O -1.59 0.74 2.64", "Mo 3.89 1.21 -2.08", "Mo 0.27 3.79 -1.91", "Mo -3.44 -1.39 -2.04", "Mo 5.75 3.75 -2.04", "Mo 0.20 -3.90 -2.02", "Mo -4.27 1.19 -1.94", "Mo 2.97 -3.93 -2.03", "Mo 2.92 3.88 -2.05", "Mo 2.06 2.53 -4.24", "Mo -0.64 2.54 -4.26", "Mo -1.62 -2.67 -4.25", "Mo 0.22 -0.07 -4.21", "Mo -2.55 3.82 -2.09", "Mo 2.94 -0.09 -4.30", "Mo 1.11 -2.64 -4.19", "Mo 4.76 -1.36 -2.10", "Mo -2.51 -0.08 -4.23", "Mo -2.53 -3.91 -2.14", "Mo -3.39 2.50 -4.20", "Mo 3.83 -2.63 -4.20", "Mo 4.79 2.50 -4.23"]}, "run_times": ["the ground state of a slab in VASP, in PBEsol and then RPBE and then r²SCAN (77 atoms): 3,013 s on 16 vCPUs (AMD EPYC).", "a core hole of a slab in VASP, in PBEsol and then RPBE and then r²SCAN, 12 runs (77 atoms): 2,133 to 4,989 s each on 16 vCPUs (AMD EPYC, Intel Xeon)."]}